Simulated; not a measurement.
{"material": "In₀.₀₆₂₅Al₀.₉₃₇₅As₀.₅P₀.₅/Ge on Ge(110)", "family": "junctions between semiconductors of different families", "design": {"substrate": "Ge", "face": "110", "first": "In0.0625Al0.9375As0.5P0.5", "second": "Ge"}, "junction": "In₀.₀₆₂₅Al₀.₉₃₇₅As₀.₅P₀.₅/Ge on Ge(110)", "substrate": "Ge", "face": "110", "method": "VASP. Each layer is strained to the substrate's lattice and relaxed in r²SCAN+rVV10. Its band edges are HSE06's, plus the shift that spin–orbit coupling gives the valence edge in r²SCAN. A superlattice of the two, relaxed in r²SCAN, lines them up. An alloy's conduction edge is the centre of its lowest unfolded valley. Its valence edge comes from the centre of its cell's three top levels, split again by the standard three-band formula, with its parents' calculated splitting under this strain and the cell's own strength of spin–orbit coupling.", "check_against_measurements": {"summary": "Against 14 measured junctions between families, the barrier for holes missed by 0.38 eV on average and by up to 0.75. Ten have germanium or its tin alloy as one side, six of them from one laboratory, and all ten steps came out too large in size. Only two join a III–V to a II–VI, and both came out about 0.2 eV too small. The other two, with silicon and copper chloride, came out 0.6 eV too small, and silicon-rich layers were left out of these rules after that was seen. Ten were measured on (001), where the offset depends on the interface's make-up, and all were calculated on (110). Barriers for electrons missed by 0.34 on average, their changes were no better than predicting none, and the gaps weren't scored.", "properties": {"barrier for holes": {"bar": "missed, with values 0.38 eV off on average against a bar of 0.34, though its error in a change is 0.17 where predicting no change has 0.49", "least_change_taken_as_resolved": "0.65 eV"}}, "failed": {"barrier for electrons": "an error in a change of 0.34 eV, against a bar of 0.17 and 0.33 for predicting no change"}}, "limits": "The atoms are at rest and the interfaces abrupt. Each layer is taken as coherent and uniform, whether or not it could be grown so. This method's gaps are mostly too small, by up to about 0.3 eV in cubic III–V compounds, 0.5 in cubic II–VI ones and 0.9 in ZnO, so it can close a narrow gap that is really open. Real interfaces between families mix and dope each other, which is left out. Against the centre of the top levels in cells of 256 atoms, in r²SCAN without spin–orbit coupling, an alloy's valence edge was mostly within 0.04 eV, but up to 0.12 too low in alloys of very unlike anions, whose highest, partly localised level lay up to 0.18 above it. The small cell also mixes the valleys, so the conduction edge can lie 0.3 eV above the cell's lowest level, and is then uncertain by about 0.1.", "definition": "A barrier is the step in energy that a carrier meets in passing from the first layer into the second, as the mean of the superlattice's two interfaces. For electrons it is the second layer's conduction edge less the first's, and for holes the first layer's valence edge less the second's.", "barriers_eV": {"HSE06": {"electrons": 0.072, "holes": -1.327}, "HSE06 with spin–orbit coupling": {"electrons": 0.072, "holes": -1.385}}, "alignment_as_calculated": "of type II, with electrons in the first layer and holes in the second, whose edges lie 0.64 eV apart (within the method's error of touching), though its smaller barrier is near enough to zero for the method's error to change the type", "first_layer": {"material": "In0.0625Al0.9375As0.5P0.5", "cell": "one special quasirandom structure of 32 atoms", "unstrained_a_by_Vegards_law_A": 5.591, "mean_strain_in_plane_percent": 1.06, "strain_along_growth_axis_percent": -0.71, "mean_tensile_stress_in_plane_GPa": 1.9, "mean_bond_lengths_A": {"Al–As": 2.458, "Al–P": 2.392, "In–As": 2.597, "In–P": 2.527}, "band_gap_eV": {"HSE06": 2.067, "HSE06 with spin–orbit coupling": 2.029}, "HSE06_valleys_above_conduction_edge_eV": {"X": [0.0, 0.0, 0.01], "Δ": [0.14, 0.15, 0.15], "L": [0.82, 0.81, 0.96, 0.95], "Γ": [0.98]}, "splitting_of_top_two_valence_bands_from_its_parents_under_this_strain_eV": 0.095, "small_cells_own_highest_level_above_the_valence_edge_eV": 0.022, "structure_before_relaxing": {"cell_A": [[7.99, 0.0, 0.0], [0.0, 11.3, 0.0], [0.0, 0.0, 7.857]], "symbols": ["In", "P", "Al", "P", "Al", "As", "Al", "As", "Al", "As", "Al", "As", "Al", "As", "Al", "As", "Al", "P", "Al", "P", "Al", "P", "Al", "P", "Al", "P", "Al", "P", "Al", "As", "Al", "As"], "positions_A": [[0.0, 0.0, 0.982], [0.0, 1.412, 2.946], [1.998, 2.825, 2.946], [1.998, 4.238, 0.982], [0.0, 0.0, 4.911], [0.0, 1.412, 6.875], [1.998, 2.825, 6.875], [1.998, 4.238, 4.911], [0.0, 5.65, 0.982], [0.0, 7.062, 2.946], [1.998, 8.475, 2.946], [1.998, 9.888, 0.982], [0.0, 5.65, 4.911], [0.0, 7.062, 6.875], [1.998, 8.475, 6.875], [1.998, 9.888, 4.911], [3.995, 0.0, 0.982], [3.995, 1.412, 2.946], [5.993, 2.825, 2.946], [5.993, 4.238, 0.982], [3.995, 0.0, 4.911], [3.995, 1.412, 6.875], [5.993, 2.825, 6.875], [5.993, 4.238, 4.911], [3.995, 5.65, 0.982], [3.995, 7.062, 2.946], [5.993, 8.475, 2.946], [5.993, 9.888, 0.982], [3.995, 5.65, 4.911], [3.995, 7.062, 6.875], [5.993, 8.475, 6.875], [5.993, 9.888, 4.911]]}, "structure_after_relaxing": {"cell_A": [[7.99, 0.0, 0.0], [0.0, 11.3, 0.0], [0.0, 0.0, 7.851]], "symbols": ["In", "P", "Al", "P", "Al", "As", "Al", "As", "Al", "As", "Al", "As", "Al", "As", "Al", "As", "Al", "P", "Al", "P", "Al", "P", "Al", "P", "Al", "P", "Al", "P", "Al", "As", "Al", "As"], "positions_A": [[-0.044, -0.016, 1.024], [-0.01, 1.53, 3.02], [2.015, 2.799, 2.914], [2.014, 4.222, 0.999], [-0.002, 0.05, 4.858], [-0.009, 1.531, 6.793], [2.065, 2.843, 6.908], [2.022, 4.245, 4.896], [-0.002, 5.551, 0.985], [-0.016, 7.047, 2.93], [2.058, 8.399, 2.959], [2.113, 9.832, 0.992], [-0.051, 5.598, 4.905], [-0.018, 7.044, 6.885], [2.011, 8.443, 6.849], [2.009, 9.922, 4.89], [4.041, 0.042, 0.985], [4.011, 1.445, 2.931], [5.979, 2.84, 2.955], [5.978, 4.222, 0.998], [3.998, 0.087, 4.905], [4.012, 1.444, 6.886], [5.932, 2.884, 6.864], [5.967, 4.237, 4.894], [3.998, 5.593, 1.028], [4.009, 7.021, 2.94], [5.927, 8.446, 2.912], [5.874, 9.833, 0.993], [4.045, 5.636, 4.859], [4.008, 7.019, 6.871], [5.972, 8.489, 6.899], [5.98, 9.92, 4.891]]}}, "second_layer": {"material": "Ge", "cell": "four atoms", "unstrained_a_by_Vegards_law_A": 5.65, "mean_strain_in_plane_percent": 0.0, "strain_along_growth_axis_percent": -0.0, "mean_tensile_stress_in_plane_GPa": -0.1, "mean_bond_lengths_A": {"Ge–Ge": 2.447}, "band_gap_eV": {"HSE06": 0.812, "HSE06 with spin–orbit coupling": 0.716}, "HSE06_valleys_above_conduction_edge_eV": {"L": [-0.0, -0.0, 0.0, 0.0], "Γ": [0.09], "Δ": [0.24, 0.24, 0.24], "X": [0.44, 0.44, 0.44]}, "r2SCAN_splitting_of_top_two_valence_bands_eV": 0.0, "structure_before_relaxing": {"cell_A": [[3.995, 0.0, 0.0], [0.0, 5.65, 0.0], [0.0, 0.0, 3.995]], "symbols": ["Ge", "Ge", "Ge", "Ge"], "positions_A": [[0.0, 0.0, 0.999], [0.0, 1.412, 2.996], [1.998, 2.825, 2.996], [1.998, 4.238, 0.999]]}, "structure_after_relaxing": {"cell_A": [[3.995, 0.0, 0.0], [0.0, 5.65, 0.0], [0.0, 0.0, 3.995]], "symbols": ["Ge", "Ge", "Ge", "Ge"], "positions_A": [[0.0, 0.0, 0.999], [0.0, 1.412, 2.996], [1.998, 2.825, 2.996], [1.998, 4.238, 0.999]]}}, "superlattice_before_relaxing": {"cell_A": [[7.99, 0.0, 0.0], [0.0, 11.3, 0.0], [0.0, 0.0, 31.683]], "symbols": ["In", "P", "Al", "P", "Al", "As", "Al", "As", "Al", "As", "Al", "As", "Al", "As", "Al", "As", "Al", "P", "Al", "P", "Al", "P", "Al", "P", "Al", "P", "Al", "P", "Al", "As", "Al", "As", "In", "P", "Al", "P", "Al", "As", "Al", "As", "Al", "As", "Al", "As", "Al", "As", "Al", "As", "Al", "P", "Al", "P", "Al", "P", "Al", "P", "Al", "P", "Al", "P", "Al", "As", "Al", "As", "Ge", "Ge", "Ge", "Ge", "Ge", "Ge", "Ge", "Ge", "Ge", "Ge", "Ge", "Ge", "Ge", "Ge", "Ge", "Ge", "Ge", "Ge", "Ge", "Ge", "Ge", "Ge", "Ge", "Ge", "Ge", "Ge", "Ge", "Ge", "Ge", "Ge", "Ge", "Ge", "Ge", "Ge", "Ge", "Ge", "Ge", "Ge", "Ge", "Ge", "Ge", "Ge", "Ge", "Ge", "Ge", "Ge", "Ge", "Ge", "Ge", "Ge", "Ge", "Ge", "Ge", "Ge", "Ge", "Ge", "Ge", "Ge", "Ge", "Ge", "Ge", "Ge", "Ge", "Ge"], "positions_A": [[7.947, 11.284, 1.024], [7.98, 1.53, 3.02], [2.015, 2.799, 2.914], [2.014, 4.222, 0.999], [7.988, 0.05, 4.858], [7.982, 1.531, 6.793], [2.065, 2.843, 6.908], [2.022, 4.245, 4.896], [7.988, 5.551, 0.985], [7.974, 7.047, 2.93], [2.058, 8.399, 2.959], [2.113, 9.832, 0.992], [7.939, 5.598, 4.905], [7.972, 7.044, 6.885], [2.011, 8.443, 6.849], [2.009, 9.922, 4.89], [4.041, 0.042, 0.985], [4.011, 1.445, 2.931], [5.979, 2.84, 2.955], [5.978, 4.222, 0.998], [3.998, 0.087, 4.905], [4.012, 1.444, 6.886], [5.932, 2.884, 6.864], [5.967, 4.237, 4.894], [3.998, 5.593, 1.028], [4.009, 7.021, 2.94], [5.927, 8.446, 2.912], [5.874, 9.833, 0.993], [4.045, 5.636, 4.859], [4.008, 7.019, 6.871], [5.972, 8.489, 6.899], [5.98, 9.92, 4.891], [7.947, 11.284, 8.875], [7.98, 1.53, 10.871], [2.015, 2.799, 10.765], [2.014, 4.222, 8.85], [7.988, 0.05, 12.71], [7.982, 1.531, 14.644], [2.065, 2.843, 14.759], [2.022, 4.245, 12.747], [7.988, 5.551, 8.836], [7.974, 7.047, 10.781], [2.058, 8.399, 10.81], [2.113, 9.832, 8.843], [7.939, 5.598, 12.756], [7.972, 7.044, 14.736], [2.011, 8.443, 14.7], [2.009, 9.922, 12.741], [4.041, 0.042, 8.836], [4.011, 1.445, 10.782], [5.979, 2.84, 10.806], [5.978, 4.222, 8.849], [3.998, 0.087, 12.756], [4.012, 1.444, 14.737], [5.932, 2.884, 14.715], [5.967, 4.237, 12.745], [3.998, 5.593, 8.879], [4.009, 7.021, 10.791], [5.927, 8.446, 10.763], [5.874, 9.833, 8.844], [4.045, 5.636, 12.71], [4.008, 7.019, 14.722], [5.972, 8.489, 14.75], [5.98, 9.92, 12.742], [7.99, 0.0, 16.701], [7.99, 1.412, 18.699], [1.998, 2.825, 18.699], [1.998, 4.238, 16.701], [7.99, 0.0, 20.696], [7.99, 1.412, 22.694], [1.998, 2.825, 22.694], [1.998, 4.238, 20.696], [7.99, 0.0, 24.691], [7.99, 1.412, 26.689], [1.998, 2.825, 26.689], [1.998, 4.238, 24.691], [7.99, 0.0, 28.686], [7.99, 1.412, 30.684], [1.998, 2.825, 30.684], [1.998, 4.238, 28.686], [7.99, 5.65, 16.701], [7.99, 7.062, 18.699], [1.998, 8.475, 18.699], [1.998, 9.888, 16.701], [7.99, 5.65, 20.696], [7.99, 7.062, 22.694], [1.998, 8.475, 22.694], [1.998, 9.888, 20.696], [7.99, 5.65, 24.691], [7.99, 7.062, 26.689], [1.998, 8.475, 26.689], [1.998, 9.888, 24.691], [7.99, 5.65, 28.686], [7.99, 7.062, 30.684], [1.998, 8.475, 30.684], [1.998, 9.888, 28.686], [3.995, 0.0, 16.701], [3.995, 1.412, 18.699], [5.993, 2.825, 18.699], [5.993, 4.238, 16.701], [3.995, 0.0, 20.696], [3.995, 1.412, 22.694], [5.993, 2.825, 22.694], [5.993, 4.238, 20.696], [3.995, 0.0, 24.691], [3.995, 1.412, 26.689], [5.993, 2.825, 26.689], [5.993, 4.238, 24.691], [3.995, 0.0, 28.686], [3.995, 1.412, 30.684], [5.993, 2.825, 30.684], [5.993, 4.238, 28.686], [3.995, 5.65, 16.701], [3.995, 7.062, 18.699], [5.993, 8.475, 18.699], [5.993, 9.888, 16.701], [3.995, 5.65, 20.696], [3.995, 7.062, 22.694], [5.993, 8.475, 22.694], [5.993, 9.888, 20.696], [3.995, 5.65, 24.691], [3.995, 7.062, 26.689], [5.993, 8.475, 26.689], [5.993, 9.888, 24.691], [3.995, 5.65, 28.686], [3.995, 7.062, 30.684], [5.993, 8.475, 30.684], [5.993, 9.888, 28.686]]}, "superlattice_after_relaxing": {"cell_A": [[7.99, 0.0, 0.0], [0.0, 11.3, 0.0], [0.0, 0.0, 31.683]], "symbols": ["In", "P", "Al", "P", "Al", "As", "Al", "As", "Al", "As", "Al", "As", "Al", "As", "Al", "As", "Al", "P", "Al", "P", "Al", "P", "Al", "P", "Al", "P", "Al", "P", "Al", "As", "Al", "As", "In", "P", "Al", "P", "Al", "As", "Al", "As", "Al", "As", "Al", "As", "Al", "As", "Al", "As", "Al", "P", "Al", "P", "Al", "P", "Al", "P", "Al", "P", "Al", "P", "Al", "As", "Al", "As", "Ge", "Ge", "Ge", "Ge", "Ge", "Ge", "Ge", "Ge", "Ge", "Ge", "Ge", "Ge", "Ge", "Ge", "Ge", "Ge", "Ge", "Ge", "Ge", "Ge", "Ge", "Ge", "Ge", "Ge", "Ge", "Ge", "Ge", "Ge", "Ge", "Ge", "Ge", "Ge", "Ge", "Ge", "Ge", "Ge", "Ge", "Ge", "Ge", "Ge", "Ge", "Ge", "Ge", "Ge", "Ge", "Ge", "Ge", "Ge", "Ge", "Ge", "Ge", "Ge", "Ge", "Ge", "Ge", "Ge", "Ge", "Ge", "Ge", "Ge", "Ge", "Ge", "Ge", "Ge"], "positions_A": [[7.94, 11.247, 0.99], [7.979, 1.437, 3.037], [2.011, 2.696, 2.911], [2.004, 4.159, 1.014], [7.988, -0.043, 4.866], [7.981, 1.434, 6.805], [2.063, 2.749, 6.895], [2.021, 4.153, 4.885], [7.99, 5.501, 0.986], [7.973, 6.95, 2.961], [2.055, 8.285, 2.968], [2.091, 9.758, 1.028], [7.939, 5.499, 4.921], [7.973, 6.957, 6.888], [2.01, 8.353, 6.838], [2.011, 9.833, 4.879], [4.044, -0.062, 1.048], [4.012, 1.356, 2.973], [5.983, 2.742, 2.963], [5.986, 4.164, 1.025], [3.999, -0.004, 4.927], [4.012, 1.355, 6.895], [5.933, 2.789, 6.857], [5.967, 4.146, 4.895], [3.995, 5.534, 1.024], [4.011, 6.924, 2.963], [5.932, 8.337, 2.917], [5.892, 9.745, 1.015], [4.044, 5.54, 4.873], [4.007, 6.932, 6.876], [5.972, 8.399, 6.883], [5.979, 9.832, 4.88], [7.948, 11.192, 8.893], [7.98, 1.451, 10.891], [2.016, 2.712, 10.736], [2.012, 4.134, 8.828], [7.989, -0.055, 12.713], [7.983, 1.382, 14.702], [2.05, 2.749, 14.72], [2.019, 4.148, 12.712], [7.989, 5.462, 8.833], [7.974, 6.954, 10.78], [2.061, 8.298, 10.788], [2.113, 9.74, 8.831], [7.942, 5.491, 12.746], [7.984, 7.005, 14.684], [1.996, 8.44, 14.704], [2.012, 9.837, 12.693], [4.042, -0.05, 8.833], [4.011, 1.364, 10.766], [5.978, 2.755, 10.778], [5.98, 4.135, 8.829], [3.997, -0.012, 12.722], [4.003, 1.37, 14.681], [5.941, 2.785, 14.673], [5.971, 4.142, 12.712], [3.997, 5.499, 8.875], [4.01, 6.92, 10.792], [5.925, 8.346, 10.728], [5.874, 9.742, 8.823], [4.042, 5.539, 12.719], [4.003, 7.019, 14.685], [5.996, 8.454, 14.703], [5.978, 9.836, 12.675], [7.989, 0.039, 16.758], [7.992, 1.525, 18.701], [1.999, 2.94, 18.715], [2.008, 4.263, 16.668], [7.99, 0.099, 20.69], [7.99, 1.515, 22.683], [1.998, 2.926, 22.711], [1.998, 4.339, 20.715], [7.99, 0.098, 24.672], [7.991, 1.498, 26.668], [1.995, 2.916, 26.719], [1.999, 4.332, 24.717], [7.989, 0.107, 28.671], [7.984, 1.533, 30.643], [2.026, 2.894, 30.682], [2.003, 4.355, 28.707], [7.99, 5.668, 16.748], [7.992, 7.175, 18.685], [2.002, 8.597, 18.701], [2.002, 9.936, 16.658], [7.991, 5.755, 20.686], [7.99, 7.158, 22.692], [1.999, 8.57, 22.706], [1.996, 9.984, 20.71], [7.99, 5.746, 24.691], [7.991, 7.164, 26.683], [1.994, 8.585, 26.702], [1.997, 9.989, 24.698], [7.986, 5.767, 28.685], [7.982, 7.066, 30.75], [2.01, 8.457, 30.641], [1.999, 9.985, 28.716], [3.999, 0.068, 16.692], [3.994, 1.524, 18.677], [5.992, 2.935, 18.702], [5.984, 4.264, 16.654], [3.996, 0.095, 20.676], [3.996, 1.512, 22.681], [5.993, 2.928, 22.704], [5.994, 4.338, 20.704], [3.995, 0.101, 24.686], [3.994, 1.501, 26.694], [5.994, 2.912, 26.714], [5.991, 4.331, 24.713], [3.995, 0.11, 28.709], [4.005, 1.44, 30.762], [5.967, 2.908, 30.678], [5.986, 4.356, 28.697], [3.997, 5.685, 16.758], [3.995, 7.178, 18.698], [5.99, 8.592, 18.703], [5.991, 9.937, 16.664], [3.996, 5.75, 20.689], [3.996, 7.157, 22.691], [5.992, 8.572, 22.712], [5.995, 9.983, 20.712], [3.995, 5.749, 24.691], [3.994, 7.175, 26.677], [5.995, 8.581, 26.718], [5.993, 9.987, 24.71], [3.997, 5.763, 28.66], [3.995, 7.034, 30.732], [5.97, 8.485, 30.691], [5.989, 9.986, 28.734]]}, "run_times": ["r²SCAN+rVV10 relaxation of a strained layer in VASP, 2 runs (4 to 32 atoms): 65 to 921 s each on 16 vCPUs (Intel Xeon).", "r²SCAN and HSE06 levels of a strained layer in VASP, 2 runs (4 to 32 atoms): 246 to 405 s each on 16 vCPUs (AMD EPYC, Intel Xeon).", "r²SCAN levels of a strained layer, without and with spin–orbit coupling, in VASP, 2 runs (4 to 32 atoms): 62 to 318 s each on 16 vCPUs (AMD EPYC, Intel Xeon).", "r²SCAN relaxation of the superlattice in VASP (128 atoms): 1,733 s on 60 vCPUs (AMD EPYC)."]}